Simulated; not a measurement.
{"formula": "HfTe3", "space_group": "P2_1/m", "property": "surface energy and work function", "of": {"face": "(1 0 -1)", "termination": "Te, with 2 Te at 0.25 Å beneath it as cut"}, "method": {"name": "r²SCAN+rVV10 on a slab", "program": "dft", "known_error": "In our r²SCAN tests, work functions were 0.2 eV too low on average and up to 0.7 (37 faces of 16 crystals), and five elements' mean surface energies within 21% of measurement; compounds' are untested."}, "notes": ["The surface stress is rough: in our test on one face of a metal, it went from 0.8 to 1.9 N/m with the mesh and the thickness.", "Layers, chains or molecules can stay where the learned potential left them, with forces under the limit, so the outer atoms' moves are unsure.", "The cut breaks 4.6 Hf–Te (3.17 Å) and 4.6 Te–Te (3.06 Å) bonds per nm², for the two new faces together.", "The slab is bare and stoichiometric. A learned potential (PET-OMat) chose its cut and starting positions, from which r²SCAN+rVV10 relaxed it. A reconstruction may have been missed, and no other thickness was tried.", "The values leave out spin–orbit coupling."], "values": {"surface_energy_J_per_m2": 0.31, "work_function_eV": 4.66, "tensile_surface_stress_averaged_over_directions_N_per_m": -0.2, "outer_atoms_move_out_from_slab_middle_A": {"Te": -0.03}}, "structure": {"cell": {"a": 5.891, "b": 3.918, "c": 10.19, "beta": 98.04}, "sites": [["Hf", "2e", 0.2102, 0.25, 0.3334], ["Te", "2e", 0.0718, 0.25, 0.8291], ["Te", "2e", 0.5926, 0.25, 0.8346], ["Te", "2e", 0.7367, 0.25, 0.4487]], "relaxed_in": "r²SCAN+rVV10", "starting_structure": "a calculated one from the Materials Project", "slab": {"atoms": 24, "thickness_A": 16.2, "surface_cell": {"a": 3.92, "b": 11.03, "gamma": 90.0}}}, "ground_state": {"method": "r²SCAN+rVV10", "program": "dft", "energy_above_hull_meV_per_atom": 13, "magnetic_order": "none"}, "run_times": {"this_property": ["The learned potential PET-OMat, first guess at the structure, which DFT may not use (8 atoms): 9 s on 4 vCPUs (AMD EPYC).", "The learned potential PET-OMat, screening and relaxations of candidate slabs, 3 runs (at most 112 atoms): from 30 s (1 face) to 2.1 min (14 faces) on 16 vCPUs, summing to 3.1 min.", "r²SCAN+rVV10 relaxation in a fixed cell, 4 runs (cell with vacuum): from 67 s (16 atoms, 70 k-points, 4 steps) to 8.3 min (24 atoms, 40 k-points, 7 steps) on 16 vCPUs, summing to 22 min.", "r²SCAN+rVV10 single point, 7 runs: from 25 s (8 atoms, 1,008 k-points) to 80 s (24 atoms, 84 k-points, cell with vacuum) on 16 vCPUs (AMD EPYC), summing to 5.7 min.", "Together these used 8.3 vCPU-hours.", "These runs were for 4 cuts of its faces together."]}}